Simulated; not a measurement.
{"formula": "Tl3AuO6", "space_group": "P-1", "property": "orbital make-up of the electronic states", "method": {"name": "r²SCAN, with Löwdin's projections of the states", "program": "our DFT code", "known_error": "In our tests on 61 crystals, our DFT code and VASP agreed within 0.05 eV on a centre and 1 point on a share nine times in ten, but another choice of orbitals often changes a share by 10 to 60% of itself, and typically moves a centre by 0.1 eV, or by 0.3 for an early metal's d and 0.7 for a metal's p."}, "notes": ["Our DFT code projects the states on free atoms' orbitals, made orthogonal by Löwdin's method, and our own script averages over energy, so counts and shares are approximate.", "A shell's centre is the mean energy of the middle 80% of its filled states, over all its element's atoms, and its marks are the means around their 10% and 90% points. Its count includes its share of the bonds, so a formally empty shell has one too.", "What a shell has below the lowest energy that is counted, as in the 2s bands of N, O and F, is left out, so its count can be short.", "Energies are from the Fermi level, and states are counted down to −12 eV, or −17 for Tl 6s. A shell may have gaps between its marks, so its centre is a mean and needn't be a level. Weight in a distant band can pull a mark far out, and the centre too.", "Densities of states are of both spins, and are converged to about 5%, except beside narrow peaks and in dips. Those at the Fermi level are averaged over about 0.1 eV, so beside a steep edge they take in its tail.", "The rest of the states lies in shells that aren't named, such as most elements' outer s, or in no orbital, as between the atoms. Most metals' empty p shells aren't projected on, so their neighbours' counts and shares take in part of that weight.", "These states are calculated without spin–orbit coupling, which would split Au 5d and Tl 6p."], "caution": "The crystal's structure or ground state is in some doubt; see the notes after the results.", "values": {"filled_shells": {"Tl 6s": {"electrons_per_atom": 0.8, "centre_eV": -5.34, "lower_mark_eV": -6.7, "upper_mark_eV": -2.9}, "Tl 6p": {"electrons_per_atom": 0.7, "centre_eV": -3.17, "lower_mark_eV": -6.4, "upper_mark_eV": -1.3}, "Au 5d": {"electrons_per_atom": 8.8, "centre_eV": -3.83, "lower_mark_eV": -6.3, "upper_mark_eV": -1.1}, "O 2p": {"electrons_per_atom": 4.9, "centre_eV": -2.6, "lower_mark_eV": -6.4, "upper_mark_eV": -0.6}}, "states_at_the_fermi_level_per_eV_per_atom": 0.019, "mean_states_per_eV_per_atom_in_ranges_from_the_fermi_level": {"−1.5 to 0 eV": 0.82, "−0.3 to 0 eV": 0.42, "0 to 0.3 eV": 0.006, "0 to 1.5 eV": 0.019}, "shares_at_the_fermi_level_percent": {"O 2p": 77, "Au 5d": 15, "Tl 6s": 2, "Tl 6p": 1, "the rest": 6}, "states_at_the_fermi_level_per_eV_per_atom_of_its_element": {"Tl 6s": 0.001, "Tl 6p": 0.001, "Au 5d": 0.028, "O 2p": 0.025}}, "structure": {"cell": {"a": 3.526, "b": 5.57, "c": 7.13, "alpha": 89.91, "beta": 101.6, "gamma": 90.67}, "sites": [["Tl", "1a", 0, 0, 0], ["Tl", "2i", 0.3749, 0.475, 0.7321], ["Au", "1b", 0, 0, 0.5], ["O", "2i", 0.1127, 0.8083, 0.282], ["O", "2i", 0.186, 0.3152, 0.4161], ["O", "2i", 0.4752, 0.7451, 0.9582]], "relaxed_in": "r²SCAN", "starting_structure": "a calculated one, made by putting other elements into a structure from the Materials Project or the Crystallography Open Database and relaxing it with the learned potential PET-OMat"}, "ground_state": {"method": "r²SCAN", "program": "our DFT code", "energy_above_hull_meV_per_atom": 24, "magnetic_order": "none"}, "notes_on_the_results": {"notes": ["Within 1.5 eV of the Fermi level the density of states, per eV and atom and averaged over about 0.1 eV, is highest (1.17) at −0.75 eV. Within 1.5 eV of the Fermi level it is lowest (0.006) at +0.15 eV.", "The remaining notes are on the crystal's structure and ground state.", "The ground state's bands, in r²SCAN, touch or overlap only slightly, and that functional can close a real gap."]}, "run_times": {"this_property": ["Our DFT code, r²SCAN single point with density of states (10 atoms, 350 k-points, 2,280-point k-mesh for the density of states): 64 s on 16 vCPUs (Intel Xeon)."]}}